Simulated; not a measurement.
{"formula": "BiSbF8", "space_group": "P2_1/m", "property": "electric field gradients and quadrupole couplings", "method": {"name": "r²SCAN+rVV10", "program": "dft", "known_error": "In our tests on 74 crystals, 83 quadrupole couplings of various elements lay typically 10% from the measured ones, and within 25% four times in five, though small ones can be far off."}, "notes": ["The gradients are for atoms at rest. Vzz is the tensor's principal value of largest size. A coupling is the size of eQVzz/h, for the isotope's tabulated quadrupole moment Q (Stone, IAEA, INDC(NDS)-0833, 2021, and for Bi arXiv:2503.19488). A site's number counts its element's sites in the structure's order. The gradients are calculated with harder PAW data than usual, which can change the gradients at elements other than Bi by about a tenth.", "Spin–orbit coupling is left out, which can move the gradients at and beside Bi and Sb. In our tests it moved some heavy elements' by next to nothing, and Bi's in Bi₂Se₃ by over half.", "The remaining notes are on the crystal's structure and ground state.", "Without spin–orbit coupling, the gap in r²SCAN+rVV10 of a compound of Pb, Bi or Po can be far wider than the real one, as it is in PbTe and Bi₂Te₃.", "With spin–orbit coupling a gap in r²SCAN+rVV10 is usually too narrow, so it needn't be nearer the real one than the gap without."], "structure": {"cell": {"a": 6.265, "b": 6.631, "c": 7.128, "beta": 105.08}, "sites": [["Bi", "2e", 0.0764, 0.25, 0.4198], ["Sb", "2e", 0.6901, 0.25, 0.8118], ["F", "2e", 0.446, 0.25, 0.9137], ["F", "2e", 0.506, 0.25, 0.5545], ["F", "2e", 0.8831, 0.25, 0.068], ["F", "2e", 0.9546, 0.25, 0.7208], ["F", "4f", 0.1954, 0.5309, 0.6088], ["F", "4f", 0.2868, 0.0341, 0.1986]], "relaxed_in": "r²SCAN+rVV10", "starting_structure": "a guess, made by putting other elements into another crystal's structure, and relaxing or resizing it with learned potentials"}, "values": {"sites": {"Bi": {"Vzz_1e21_V_per_m2": 31.7, "asymmetry": 0.27, "Vzz_axis": "at 85° to its shortest bond (to F)", "isotope": "209Bi", "quadrupole_coupling_size_MHz": 323, "highest_NQR_line_MHz": 53.5}, "Sb": {"Vzz_1e21_V_per_m2": 3.88, "asymmetry": 0.32, "isotope": "121Sb", "quadrupole_coupling_size_MHz": 50.9, "highest_NQR_line_MHz": 15.0}, "F1": {"Vzz_1e21_V_per_m2": 17.1, "asymmetry": 0.03}, "F2": {"Vzz_1e21_V_per_m2": 15.8, "asymmetry": 0.16}, "F3": {"Vzz_1e21_V_per_m2": 16.9, "asymmetry": 0.05}, "F4": {"Vzz_1e21_V_per_m2": 15.5, "asymmetry": 0.16}, "F5": {"Vzz_1e21_V_per_m2": 8.1, "asymmetry": 0.55}, "F6": {"Vzz_1e21_V_per_m2": 15.7, "asymmetry": 0.14}}}, "ground_state": {"method": "r²SCAN+rVV10", "program": "dft", "energy_above_hull_meV_per_atom": 0, "magnetic_order": "none"}, "notes_on_the_results": {"notes": ["By Löwdin's projections, Bi's p orbital along the axis of Vzz holds 0.37 electrons, and the two across it 0.42 each on average. These counts move charge from anions to cations, so they compare only between sites with like neighbours, and to about 0.03 electron. In our tests an imbalance of under 0.2 electron followed the gradient poorly.", "The remaining notes are on the crystal's structure and ground state.", "The crystal's relaxation began in space group P-1 with 20 atoms in the primitive cell, and ended within 0.03 Å of the higher symmetry of space group P2_1/m.", "An estimate puts this formula's other structure higher. It rests on a stored DFT result in the DFT code's r²SCAN+D4, shifted by a fit to the scale of the DFT code's r²SCAN+rVV10. Only the shift depends on a structure that a learned potential relaxed."]}, "run_times": {"this_property": ["r²SCAN+rVV10 single point with electric field gradients (20 atoms, 144 k-points, 800 eV cutoff): 35 s on 16 vCPUs (AMD EPYC).", "r²SCAN+rVV10 single point (20 atoms, 144 k-points): 21 s on 16 vCPUs (AMD EPYC).", "Together these used 15 vCPU-minutes."]}}